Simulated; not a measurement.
{"fragment": "CoCp", "formula": "CoC5H5", "abbreviations": {"Cp": "cyclopentadienyl, C5H5"}, "face": "CoAl(110)", "about": "Part of a network of reactions for the thermal atomic layer deposition of CoAl on itself. The slab was cut from the crystal at rev-vdW-DF2's lattice (a = 2.839 Å), and is 6.2 Å thick, with its lowest 50% of atoms held and Al and Co outermost. It's the face that NiAl and RhAl have lowest in rev-vdW-DF2, and its surface energy is 5% above that of CoAl's own lowest, (210), at the middle of the film's range of chemical potentials. In rev-vdW-DF2's tests of this slab with Cl, CO and an adatom, a finer k-mesh than the energies' moved an energy of adsorption by up to 0.02 eV (0.8%), a wider cell (where the site was the same) by 0.006 eV (0.3%), and more held layers by 0.04 eV (1.9%), where the percentages are of those energies' mean size. The clean slab has no moment in rev-vdW-DF2, but r²SCAN+rVV10 has a magnetic state that is 41 meV an atom lower, which isn't used.", "method": "Plane-wave PAW DFT. rev-vdW-DF2 made the structures and vibrations, from starts that learned potentials proposed, and r²SCAN+rVV10, optB88-vdW and RPBE are single points on those structures. optB88-vdW is close kin to rev-vdW-DF2, so their agreement shows little, and RPBE has no dispersion, so it binds large fragments too weakly. A star marks what is adsorbed. Each fragment is alone in its cell on a clean face, where a film that grows is crowded and rough. Energies are electronic, with no zero-point energy unless they say so. The slab is Al32Co32, with its lowest 32 atoms held, in a cell of 0.91 nm² by 22.5 Å, with a dipole correction. Its k-mesh is 2×2 shifted for structures and 3×3 shifted for energies, which are extrapolated from a Gaussian smearing of 0.2 eV. Each energy had a search for lower electronic states. rev-vdW-DF2's also tested for a magnet, and the other methods have spin only where it found one. Free molecules and solids were relaxed in rev-vdW-DF2 too, in cells and meshes of their own, and each method has one cutoff for them and the slab. Atoms count as bonded within 1.22 times the sum of their covalent radii plus 0.1 Å, and hollows of different stacking aren't told apart. Wavenumbers are with the slab held still, so by the reduced mass the stretch of a bond to one of its atoms is too low, by up to about half where that atom is much the lighter.", "search": "The learned potential PET-MAD relaxed 112 starts, which were made by docking it at random sites. It then tried 96 changes to the lowest. Another learned potential relaxed 144 more starts. DFT relaxed 3 of the proposed structures.", "known_errors": ["Against 9 binding energies of H, O and small molecules on Ru, Rh and Ir, derived from measurements, the mean absolute error was 0.33 eV (29% of the mean size) in rev-vdW-DF2, 0.49 (43%) in r²SCAN+rVV10, 0.33 (29%) in optB88-vdW and 0.29 (25%) in RPBE. In rev-vdW-DF2, all of them were too strong. RPBE's error is mostly that of NH₃ and two alkanes, which it binds too weakly or not at all. In rev-vdW-DF2, 7 differences between them of over 0.2 eV (0.61 on average) were 25% off, and 100% had the right sign. So rev-vdW-DF2 missed our pass mark (0.2 eV and 25%, with differences under 50% off and 85% right in sign). Trends between faces are barely tested. No measured case had a halogen, a precursor or a large ligand, or was on Mo or a compound.", "In all 26 whole reactions that were checked against tabulated enthalpies (of metal halides, carbonyls and RuO₄), all four methods put the way from the gaseous precursor to the film too far uphill, by a mean 1.6 to 1.9 eV a molecule (47% to 57% of the mean size). Their spread doesn't show this error, and how it's shared among the steps is unknown.", "A random 75 early fragments were searched again, about three times as hard and from another seed. In rev-vdW-DF2 that found a state over 0.1 eV lower (3% of a mean formation energy) in 6 of them, by at most 0.8 eV. The larger ones among them had had about 50 to 65 starts on PET-MAD, where later ones have 112."], "formation_energy_eV": {"reaction": "Co(solid) + 5 CH4(g) → Co(Cp)* + 7.5 H2(g)", "rev-vdW-DF2": 4.89, "optB88-vdW": 4.85, "RPBE": 5.98, "range": "1.13 eV, 22% of their mean size (0.04 eV without RPBE)", "signs": "agree"}, "in_rev-vdW-DF2": {"bonded": "Co to 2 Al and 2 Co", "bonds_to_the_slab_Å": {"Co1–Co(s)": [2.27, 2.28], "Co1–Al(s)": [2.55, 2.56]}, "own_bonds_Å": {"Co1–C2": 2.11, "Co1–C4": 2.11, "C2–C4": 1.43, "Co1–C6": 2.11, "C4–C6": 1.43, "Co1–C8": 2.11, "C6–C8": 1.43, "Co1–C10": 2.11, "C2–C10": 1.43, "C8–C10": 1.43}, "bader_charge_e": -0.41, "bader_charges_e": {"Co1": -0.18, "C2": -0.1, "C4": -0.1, "C6": -0.11, "C8": -0.1, "C10": -0.11}, "work_function_eV": {"clean": 5.0, "with_it": 4.41}, "d_band_centre_of_the_bonded_atoms_when_clean_eV": -0.72, "moment_of_the_cell_μB": 3.22, "largest_move_of_a_slab_atom_Å": 0.08, "wavenumbers_cm-1": "40 54 64 109 140 152 296 317 320 560 560 795 802 805 807 810 877 880 993 994 1038 1041 1107 1244 1328 1328 1404 1405 3128 3129 3140 3147 3152", "poses_and_their_eV_above_it_on_the_structures_mesh": [["Co to 2 Al and 2 Co", 0.0], ["Co to 2 Al and 1 Co", 0.33]], "structure_Å": "Co1 0.00 0.00 1.60; C2 -0.09 1.19 3.35; H3 -0.17 2.27 3.35; C4 1.12 0.43 3.34; H5 2.13 0.84 3.34; C6 0.77 -0.96 3.32; H7 1.47 -1.79 3.30; C8 -0.65 -1.06 3.31; H9 -1.23 -1.98 3.28; C10 -1.19 0.27 3.33; H11 -2.24 0.54 3.32; Al(s) -1.68 1.17 0.07; Al(s) 1.66 -1.19 0.07; Co(s) -0.84 -1.18 -0.16; Co(s) 0.82 1.16 -0.16"}, "doubts": ["Some of these results are doubtful; see the notes after them."], "notes_on_the_results": {"doubts": ["It has a moment, but r²SCAN+rVV10 would make the whole slab a magnet. So that method ran without spin, and its energy includes rev-vdW-DF2's change with spin, of -0.06 eV.", "It has a moment in RPBE that differs from rev-vdW-DF2's by over 2 μB, so that energy may include the slab's own magnetism.", "The solid metal has r²SCAN+rVV10's own change with spin, which is larger than rev-vdW-DF2's. So no energy against it is given in that method where the surface takes rev-vdW-DF2's."]}, "run_times": ["a search for a fragment's poses with the learned potential PET-MAD (75 atoms): 460 s on 16 vCPUs (AMD EPYC).", "relaxations with a learned potential, and not DFT (75 atoms): 17 s on one shared H100.", "rev-vdW-DF2 relaxation of a slab, 4 runs (64 to 75 atoms): 17 to 630 s each on 16 vCPUs (AMD EPYC, Intel Xeon).", "rev-vdW-DF2 single point on a slab, with a search for lower electronic states, 4 runs (64 to 75 atoms): 11 to 491 s each on 16 vCPUs (AMD EPYC).", "r²SCAN+rVV10 single point on a slab, with a search for lower electronic states, 2 runs (64 to 75 atoms): 62 to 98 s each on 16 vCPUs (AMD EPYC).", "optB88-vdW single point on a slab, with a search for lower electronic states, 2 runs (64 to 75 atoms): 23 to 289 s each on 16 vCPUs (AMD EPYC).", "RPBE single point on a slab, with a search for lower electronic states, 2 runs (64 to 75 atoms): 15 to 311 s each on 16 vCPUs (AMD EPYC).", "rev-vdW-DF2 force constants of an adsorbate by finite differences in the DFT code, 2 runs (75 atoms): 627 to 904 s each on 16 vCPUs (AMD EPYC)."]}